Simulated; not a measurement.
{"formula": "Y2SbO2", "space_group": "I4/mmm", "property": "relaxed structure and formation energy", "method": {"name": "r²SCAN", "program": "dft", "known_error": "On oxides and halides in our tests, it missed measured formation enthalpies by 0.07 eV per atom and volumes by 1% on average. Its competing phases and elements may have used any of our builds. Put on one zero, their energies agreed within 0.13 meV per atom in nine of ten, but about one magnetic run in fifty ended in another state."}, "notes": ["A learned potential took the relaxation's first steps, and DFT finished it. No distortion of lower symmetry was looked for, except any that an order of spins or orbitals brings, so the crystal may be unstable against one.", "The values with spin–orbit coupling rest on a further run, with no atom moved. All the others leave it out.", "The hull is built from a list of measured and predicted phases of these elements, in the same method. Most of those were relaxed by a learned potential and then loosely by DFT, which in a few left the potential's cell as it was.", "In our tests the cohesive energies of 22 transition metals missed by 0.4 eV per atom on average, and a compound carries its elements' errors in proportion.", "The states at the Fermi level are averaged over about 0.1 eV.", "The formation energy is relative to hcp Y (ferromagnetic in r²SCAN, unlike the real metal; the moments lower that metal by about 40 meV per Y atom), rhombohedral Sb and O₂ molecules.", "Our list of phases has no other structure of this formula, so none was compared."], "values": {"formation_energy_eV_per_atom": -2.974, "energy_above_hull_meV_per_atom": 0, "cohesive_energy_eV_per_atom": 6.27, "band_gap_eV": 0.0, "states_at_fermi_level_per_eV_per_atom": 0.13, "unenhanced_sommerfeld_coefficient_mJ_per_K2_per_mol_of_atoms": 0.3, "density_g_per_cm3": 5.61, "volume_Å3_per_atom": 19.62, "magnetic_order": "none", "formation_energy_with_spin_orbit_eV_per_atom": -2.976, "band_gap_with_spin_orbit_eV": 0.0, "states_at_fermi_level_with_spin_orbit_per_eV_per_atom": 0.13, "dimensions_of_bonding": 3, "is_polar": false, "nearest_neighbours_Å": {"Y–O": 2.22, "Y–Sb": 3.5}, "neighbours": {"Y": "4 O at 2.22 Å, 4 Sb at 3.50 Å and 4 Y at 3.51 Å", "Sb": "8 Y at 3.50 Å", "O": "4 Y at 2.22 Å"}, "shortest_distances_of_other_pairs_Å": {"Sb–Sb": 3.84}, "lowest_mixture_of_other_formulas": [{"formula": "Y2O3", "space_group": "Ia-3", "share_of_atoms": 0.667, "formation_energy_eV_per_atom": -3.871, "structure_is_from": "the Materials Project"}, {"formula": "YSb", "space_group": "Fm-3m", "share_of_atoms": 0.267, "formation_energy_eV_per_atom": -1.399, "structure_is_from": "the Materials Project"}, {"formula": "Sb", "share_of_atoms": 0.067}], "energy_above_that_mixture_meV_per_atom": -20}, "structure": {"cell": {"a": 3.841, "c": 13.294}, "sites": [["Y", "4e", 0, 0, 0.3336], ["Sb", "2a", 0, 0, 0], ["O", "4d", 0, 0.5, 0.25]], "relaxed_in": "r²SCAN", "before_relaxation": {"source": "a calculated one from the Alexandria database", "space_group": "I4/mmm", "cell": {"a": 3.871, "c": 13.381}, "sites": [["Y", "4e", 0, 0, 0.334], ["Sb", "2a", 0, 0, 0], ["O", "4d", 0, 0.5, 0.25]]}}, "notes_on_the_results": {"notes": ["Through its 4 O, Y shares edges with 4 Y, and corners with 4 Y (Y–O–Y 120°). That count leaves out Sb.", "The relaxed crystal is itself among the listed phases, one built by analogy with a form of Ho₂SbO₂.", "No lower state came from starting with parallel spins."]}, "run_times": {"relaxation_and_ground_state": ["The learned potential PET-MAD, first guess at the structure, which DFT may not use (5 atoms): 14 s on 4 vCPUs (AMD EPYC).", "r²SCAN single point, 5 runs (5 atoms): from 6 s (100 k-points, spin-polarised) to 10 s (972 k-points) on 4 vCPUs (AMD EPYC), summing to 38 s.", "r²SCAN relaxation (5 atoms, 400 k-points, 6 steps): 12 s on 4 vCPUs (AMD EPYC).", "r²SCAN single point with band energies (5 atoms, 400 k-points, bands at 210 k-points): 11 s on 4 vCPUs (AMD EPYC).", "r²SCAN single point with density of states (5 atoms, 243 k-points, 1,944-point k-mesh for the density of states): 9 s on 4 vCPUs (AMD EPYC).", "r²SCAN+SOC single point with density of states (5 atoms, 243 k-points, 1,944-point k-mesh for the density of states): 12 s on 16 vCPUs (AMD EPYC).", "Together these used 8.8 vCPU-minutes."]}}